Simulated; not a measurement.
{"formula": "Sr2Au4SnGe3", "space_group": "P-4m2", "property": "relaxed structure and formation energy", "method": {"name": "r²SCAN", "program": "our DFT code", "known_error": "On alloys and other crystals with few anions or none in our tests, it missed measured formation enthalpies by 0.05 eV per atom and volumes by 1.5% on average. Its competing phases and elements may have used any of our builds. Put on one zero, their energies agreed within 0.13 meV per atom in nine of ten, but about one magnetic run in fifty ended in another state."}, "notes": ["A learned potential took the relaxation's first steps, and DFT finished it. No distortion of lower symmetry was looked for, except any that an order of spins or orbitals brings, so the crystal may be unstable against one.", "The values with spin–orbit coupling rest on a further run, with no atom moved. All the others leave it out. In our tests on six compounds, our DFT code and VASP differed by 0.01 eV per atom on average in the coupling's effect on the formation energy.", "The hull is built from a list of measured and predicted phases of these elements, in the same method. Most of those were relaxed by a learned potential and then loosely by DFT, which in a few left the potential's cell as it was.", "In our tests the cohesive energies of 22 transition metals missed by 0.4 eV per atom on average, and a compound carries its elements' errors in proportion.", "The states at the Fermi level are averaged over about 0.1 eV.", "A label such as Au1 counts that element's sites, in the structure's order.", "The formation energy is relative to fcc Sr (ferromagnetic in r²SCAN, unlike the real metal; the moments lower that metal by about 8 meV per Sr atom), fcc Au, grey Sn and diamond Ge.", "Our list of phases has no other structure of this formula, so none was compared.", "r²SCAN puts grey tin, the reference for Sn, about 0.1 eV per atom too far below white tin, the metal (against the real difference in Mehl et al., arXiv:2010.07168). So a metal's formation energy can be about 0.1 eV too high for each Sn atom, as our fit to measured intermetallics also finds, with a wide scatter. That changes its energy above the hull only where elemental Sn is a competing phase."], "structure": {"cell": {"a": 4.523, "c": 10.94}, "sites": [["Sr", "2g", 0, 0.5, 0.2373], ["Au", "1a", 0, 0, 0], ["Au", "1b", 0.5, 0.5, 0], ["Au", "2g", 0, 0.5, 0.6444], ["Sn", "1c", 0.5, 0.5, 0.5], ["Ge", "1d", 0, 0, 0.5], ["Ge", "2g", 0, 0.5, 0.8752]], "relaxed_in": "r²SCAN", "before_relaxation": {"source": "a calculated one from the Alexandria database", "space_group": "P-4m2", "cell": {"a": 4.578, "c": 11.058}, "sites": [["Sr", "2g", 0, 0.5, 0.2372], ["Au", "1a", 0, 0, 0], ["Au", "1b", 0.5, 0.5, 0], ["Au", "2g", 0, 0.5, 0.6448], ["Sn", "1c", 0.5, 0.5, 0.5], ["Ge", "1d", 0, 0, 0.5], ["Ge", "2g", 0, 0.5, 0.8753]]}}, "values": {"formation_energy_eV_per_atom": -0.525, "energy_above_hull_meV_per_atom": 9, "cohesive_energy_eV_per_atom": 3.74, "band_gap_eV": 0.0, "states_at_fermi_level_per_eV_per_atom": 0.35, "unenhanced_sommerfeld_coefficient_mJ_per_K2_per_mol_of_atoms": 0.82, "density_g_per_cm3": 9.64, "volume_Å3_per_atom": 22.38, "magnetic_order": "none", "formation_energy_with_spin_orbit_eV_per_atom": -0.541, "band_gap_with_spin_orbit_eV": 0.0, "states_at_fermi_level_with_spin_orbit_per_eV_per_atom": 0.35, "dimensions_of_bonding": 3, "is_polar": false, "nearest_neighbours_Å": {"Au–Ge": 2.52, "Au–Sn": 2.76, "Sr–Ge": 3.43}, "neighbours": {"Sr": "6 Ge (4 at 3.43 and 2 at 3.66 Å), 8 Au (4 at 3.44 and 4 at 3.45 Å) and 2 Sn at 3.66 Å [1 more Ge at 3.96 Å]", "Au1 and Au2": "4 Ge at 2.64 Å, 4 Au at 3.20 Å and 4 Sr at 3.44 Å", "Au3": "3 Ge (1 at 2.52 and 2 at 2.76 Å), 2 Sn at 2.76 Å and 4 Sr at 3.45 Å", "Sn": "4 Au at 2.76 Å, 4 Ge at 3.20 Å and 4 Sr at 3.66 Å [distorted cuboctahedron]", "Ge1": "4 Au at 2.76 Å, 4 Sn at 3.20 Å and 4 Sr at 3.66 Å [distorted cuboctahedron]", "Ge2": "5 Au (1 at 2.52 and 4 at 2.64 Å) and 4 Sr at 3.43 Å [1 more Sr at 3.96 Å]"}, "lowest_mixture_of_other_formulas": [{"formula": "SrAu2Ge2", "space_group": "I4/mmm", "share_of_atoms": 0.5, "formation_energy_eV_per_atom": -0.514, "structure_is_from": "the Materials Project"}, {"formula": "SrAu2SnGe", "space_group": "P4/nmm", "share_of_atoms": 0.5, "formation_energy_eV_per_atom": -0.554, "structure_is_from": "OQMD"}], "energy_above_that_mixture_meV_per_atom": 9}, "notes_on_the_results": {"notes": ["No lower state came from starting with parallel spins."]}, "run_times": {"relaxation_and_ground_state": ["The learned potential PET-MAD, first guess at the structure, which DFT may not use (10 atoms): 15 s on 4 vCPUs (AMD EPYC).", "Our DFT code, r²SCAN single point, 5 runs (10 atoms): from 11 s (144 k-points, light settings) to 24 s (384 k-points) on 4 vCPUs (AMD EPYC), summing to 97 s.", "Our DFT code, r²SCAN relaxation, 2 runs (10 atoms, 4 steps): 12 s (192 k-points) and 16 s (384 k-points) on 16 vCPUs (AMD EPYC).", "Our DFT code, r²SCAN single point with band energies (10 atoms, 196 k-points, bands at 121 k-points): 18 s on 16 vCPUs (AMD EPYC).", "Our DFT code, r²SCAN single point with density of states (10 atoms, 147 k-points, 1,176-point k-mesh for the density of states): 17 s on 16 vCPUs (AMD EPYC).", "Our DFT code, r²SCAN+SOC single point with density of states (10 atoms, 147 k-points, 1,176-point k-mesh for the density of states): 61 s on 16 vCPUs (AMD EPYC).", "Together these used 41 vCPU-minutes."]}}